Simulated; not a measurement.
{"material": "amorphous Ge₂Sc₂O₇ on 4H-SiC", "family": "amorphous insulators on GaN and silicon carbide", "design": {"channel": "4H-SiC", "host": "Ge", "guest": "Sc", "share": 0.5, "nitrogen": 0}, "what": "one cell of amorphous Ge₂Sc₂O₇", "formula": "Sc20Ge20O70", "method": "Quenched from the melt with the learned potential PET-MAD, which also gave the vibrations, and relaxed with its cell in r²SCAN (our DFT code). The gap with vibrations is from one snapshot, so its difference from the gap at rest is noisy. A gap is at Γ. It passes over one filled level for every 20 anions, and up to as many empty ones that are spread over fewer than ten atoms. The optical permittivity is from r²SCAN in VASP.", "check_against_measurements": {"summary": "Barriers for holes were compared with 18 photoemission values from three groups, mostly of simple oxides on GaN. A change of insulator within one group's values was 0.63 eV off, against 1.03 eV for predicting no change, but among the metal oxides alone it was hardly better than predicting no change. Barriers for electrons failed the same check (1.6 eV off, no better than no change), and oxynitrides, the interface's own dipole and the other properties are unchecked.", "properties": {"barrier for holes": {"bar": "missed, with an error in a change of 0.63 eV, where 0.5 was allowed and predicting no change gives 1.03", "least_change_taken_as_resolved": "0.65 eV"}}, "failed": {"barrier for electrons": "an error in a change of 1.63 eV, against a bar of 0.50 and 1.60 for predicting no change"}}, "known_limit": "Against 12 measured cases on GaN and SiC, ten of this method's conduction edges were within about 0.8 eV, as often high as low. MgO's was about 3 eV too low, and that of an oxide of Al and Ti 1.5 eV too high. So a change in the barrier for electrons between insulators was no better than predicting none.", "caveats": ["By our own rule, a cell is partly crystallised if its cations' strongest Bragg peak is over half a perfect crystal's. Glassy ones have 0.15 to 0.4 of it, and some lie between.", "The hybrid's gaps of these glasses can miss those of real films by about 2 eV either way. Silica's is 9.9 eV against a measured 8.9 (Afanas'ev and Stesmans, 2000), and MgO's barriers on GaN are 2.3 eV for holes and 0.1 for electrons, against a measured 1.2 and 2.8 (Supardan and colleagues, 2019)."], "quench_ps": 14.4, "partly_crystallised": false, "density_g_cm3": 3.665, "optical_permittivity_zz": 3.204, "gap_ev": {"r2scan": 4.037, "hse06": 5.163, "dielectric_dependent_pbe0": 6.54, "dielectric_dependent_pbe0_with_vibrations": 6.3}, "cations": {"Ge": {"anions_around": 4.25, "median_bond_angstrom": 1.767}, "Sc": {"anions_around": 5.85, "median_bond_angstrom": 2.114}}, "largest_force_left_ev_angstrom": 0.049, "structure_from_learned_potential": {"lattice_angstrom": [[11.62, 0.0, 0.0], [0.0, 11.62, 0.0], [0.0, 0.0, 11.62]], "sites_fractional": [["O", 0.7095, 0.8674, 0.7431], ["O", 0.811, 0.4633, 0.3231], ["O", 0.4866, 0.8476, 0.8321], ["O", 0.3399, 0.5573, 0.6087], ["O", 0.8897, 0.0355, 0.1701], ["Ge", 0.2908, 0.2712, 0.4529], ["O", 0.1002, 0.121, 0.1744], ["O", 0.8192, 0.5762, 0.1013], ["O", 0.2759, 0.1883, 0.027], ["Sc", 0.0022, 0.066, 0.3173], ["O", 0.8783, 0.9506, 0.4266], ["Ge", 0.4254, 0.1818, 0.0864], ["O", 0.6183, 0.3683, 0.2568], ["O", 0.963, 0.2289, 0.3633], ["Ge", 0.102, 0.4247, 0.9905], ["O", 0.4253, 0.5551, 0.9224], ["Ge", 0.9182, 0.3513, 0.2935], ["Sc", 0.5114, 0.3105, 0.6595], ["Ge", 0.7949, 0.8371, 0.3699], ["Sc", 0.2171, 0.2459, 0.2033], ["Ge", 0.6583, 0.5331, 0.6316], ["O", 0.3337, 0.1617, 0.8114], ["O", 0.0832, 0.013, 0.4914], ["Ge", 0.0283, 0.0012, 0.8096], ["O", 0.1692, 0.3917, 0.1245], ["O", 0.0913, 0.6625, 0.2274], ["O", 0.3431, 0.5545, 0.1678], ["O", 0.0025, 0.3169, 0.9696], ["O", 0.6928, 0.8311, 0.4812], ["O", 0.9135, 0.802, 0.6047], ["O", 0.0648, 0.8936, 0.2975], ["Ge", 0.1698, 0.0838, 0.5963], ["O", 0.5944, 0.2753, 0.8112], ["O", 0.4919, 0.1289, 0.6338], ["O", 0.3225, 0.9116, 0.3616], ["O", 0.2154, 0.4008, 0.8881], ["Sc", 0.7261, 0.4241, 0.1322], ["Sc", 0.3198, 0.861, 0.5179], ["Sc", 0.4627, 0.4237, 0.2191], ["O", 0.565, 0.6958, 0.6709], ["Sc", 0.1921, 0.0252, 0.0359], ["O", 0.39, 0.3767, 0.774], ["O", 0.2775, 0.1451, 0.3619], ["O", 0.3255, 0.9622, 0.929], ["O", 0.5006, 0.8983, 0.566], ["Sc", 0.4312, 0.0356, 0.7764], ["O", 0.0197, 0.464, 0.2842], ["Ge", 0.909, 0.6654, 0.6741], ["Sc", 0.1582, 0.6063, 0.5749], ["O", 0.4356, 0.7192, 0.4653], ["O", 0.9917, 0.5872, 0.5781], ["O", 0.5959, 0.0597, 0.8546], ["O", 0.2342, 0.3608, 0.3431], ["Sc", 0.0299, 0.8424, 0.4682], ["Ge", 0.3797, 0.0396, 0.3156], ["O", 0.1659, 0.8533, 0.0699], ["Sc", 0.8068, 0.9434, 0.6097], ["Sc", 0.9345, 0.1828, 0.0449], ["Ge", 0.322, 0.2895, 0.8859], ["O", 0.9343, 0.7854, 0.1221], ["O", 0.7865, 0.1401, 0.9546], ["O", 0.8927, 0.7239, 0.3671], ["Sc", 0.1876, 0.5156, 0.2545], ["Sc", 0.8231, 0.6875, 0.9683], ["O", 0.6996, 0.0581, 0.5515], ["Sc", 0.1094, 0.7034, 0.869], ["O", 0.3712, 0.0482, 0.1644], ["O", 0.0946, 0.1037, 0.7236], ["O", 0.5665, 0.1426, 0.0591], ["Sc", 0.6515, 0.4514, 0.4005], ["Ge", 0.4369, 0.6092, 0.0618], ["O", 0.0857, 0.8659, 0.8133], ["O", 0.6567, 0.3931, 0.5606], ["Ge", 0.0813, 0.8037, 0.1793], ["O", 0.3961, 0.268, 0.2075], ["O", 0.9288, 0.6853, 0.8256], ["O", 0.6772, 0.3454, 0.9926], ["Ge", 0.6428, 0.1978, 0.9343], ["Ge", 0.8327, 0.9048, 0.1307], ["Sc", 0.3161, 0.5403, 0.7861], ["Ge", 0.3814, 0.5732, 0.4643], ["Ge", 0.6104, 0.7673, 0.7965], ["Ge", 0.5551, 0.0423, 0.5289], ["O", 0.157, 0.5944, 0.7451], ["O", 0.4363, 0.3178, 0.9883], ["O", 0.5124, 0.0671, 0.3846], ["O", 0.5587, 0.5244, 0.1001], ["Ge", 0.3712, 0.8198, 0.9331], ["O", 0.4166, 0.3201, 0.5104], ["O", 0.6661, 0.677, 0.9002], ["Sc", 0.9189, 0.6035, 0.2434], ["O", 0.1712, 0.7735, 0.5371], ["O", 0.8841, 0.0087, 0.7563], ["O", 0.0747, 0.5716, 0.9864], ["O", 0.4769, 0.5012, 0.3756], ["Ge", 0.5705, 0.7542, 0.5297], ["O", 0.194, 0.2293, 0.5606], ["O", 0.2918, 0.9965, 0.6235], ["O", 0.7317, 0.8585, 0.2354], ["O", 0.0381, 0.0582, 0.9517], ["Sc", 0.7497, 0.9902, 0.8685], ["O", 0.7811, 0.588, 0.6932], ["O", 0.5631, 0.4861, 0.7339], ["Sc", 0.551, 0.428, 0.8982], ["O", 0.2418, 0.5816, 0.4103], ["O", 0.7783, 0.8715, 0.9943], ["O", 0.8617, 0.3064, 0.1602], ["O", 0.6401, 0.6096, 0.495], ["O", 0.435, 0.7601, 0.0582], ["O", 0.2852, 0.7174, 0.8682]]}, "structure_after_r2scan": {"lattice_angstrom": [[11.869, -0.036, -0.061], [-0.036, 11.523, 0.162], [-0.061, 0.162, 11.504]], "sites_fractional": [["O", 0.7008, 0.8823, 0.7384], ["O", 0.8135, 0.4588, 0.3208], ["O", 0.4757, 0.8426, 0.8189], ["O", 0.3433, 0.5703, 0.6142], ["O", 0.8976, 0.037, 0.1687], ["Ge", 0.2809, 0.2708, 0.4609], ["O", 0.1113, 0.1109, 0.1816], ["O", 0.8192, 0.5802, 0.099], ["O", 0.2778, 0.1912, 0.0235], ["Sc", 0.0063, 0.0599, 0.3226], ["O", 0.8794, 0.9501, 0.4238], ["Ge", 0.4237, 0.1858, 0.0911], ["O", 0.6192, 0.3687, 0.2554], ["O", 0.9646, 0.2238, 0.3607], ["Ge", 0.1034, 0.4203, 0.99], ["O", 0.4325, 0.5671, 0.9182], ["Ge", 0.9198, 0.3489, 0.2906], ["Sc", 0.5037, 0.314, 0.6631], ["Ge", 0.797, 0.8374, 0.3653], ["Sc", 0.2191, 0.2406, 0.2084], ["Ge", 0.6595, 0.5324, 0.6272], ["O", 0.345, 0.1729, 0.8066], ["O", 0.0765, 0.0035, 0.5047], ["Ge", 0.0211, 0.9978, 0.8173], ["O", 0.1682, 0.3867, 0.126], ["O", 0.0942, 0.661, 0.2351], ["O", 0.3441, 0.5506, 0.1629], ["O", 0.0056, 0.3131, 0.9652], ["O", 0.6888, 0.8381, 0.4671], ["O", 0.8973, 0.8021, 0.6069], ["O", 0.0646, 0.888, 0.3086], ["Ge", 0.169, 0.0718, 0.6038], ["O", 0.5866, 0.2758, 0.8147], ["O", 0.4919, 0.1304, 0.628], ["O", 0.3237, 0.9099, 0.3653], ["O", 0.2176, 0.4032, 0.8907], ["Sc", 0.7269, 0.4262, 0.132], ["Sc", 0.3249, 0.8536, 0.5224], ["Sc", 0.4661, 0.4243, 0.218], ["O", 0.5854, 0.6973, 0.6632], ["Sc", 0.1912, 0.0276, 0.0387], ["O", 0.3932, 0.3882, 0.7815], ["O", 0.281, 0.1429, 0.3728], ["O", 0.3233, 0.9643, 0.9245], ["O", 0.5037, 0.8969, 0.5599], ["Sc", 0.4301, 0.0389, 0.7766], ["O", 0.0187, 0.463, 0.2787], ["Ge", 0.9043, 0.6596, 0.6677], ["Sc", 0.1633, 0.6028, 0.5703], ["O", 0.4394, 0.7144, 0.461], ["O", 0.9989, 0.6125, 0.5647], ["O", 0.5911, 0.0581, 0.8612], ["O", 0.2212, 0.3539, 0.3454], ["Sc", 0.0254, 0.8275, 0.4779], ["Ge", 0.3794, 0.0404, 0.3205], ["O", 0.1762, 0.8597, 0.0851], ["Sc", 0.8079, 0.9528, 0.6039], ["Sc", 0.9271, 0.1834, 0.0414], ["Ge", 0.3238, 0.2935, 0.89], ["O", 0.9455, 0.7871, 0.1229], ["O", 0.7797, 0.1444, 0.9549], ["O", 0.8899, 0.7213, 0.3673], ["Sc", 0.1874, 0.5117, 0.2529], ["Sc", 0.8226, 0.6902, 0.9616], ["O", 0.6976, 0.0638, 0.5464], ["Sc", 0.1029, 0.6931, 0.8651], ["O", 0.3656, 0.053, 0.1682], ["O", 0.1064, 0.0921, 0.7375], ["O", 0.5609, 0.1439, 0.0654], ["Sc", 0.6546, 0.4515, 0.398], ["Ge", 0.4389, 0.6135, 0.0612], ["O", 0.0688, 0.8584, 0.825], ["O", 0.6443, 0.3902, 0.5588], ["Ge", 0.0873, 0.8048, 0.188], ["O", 0.3942, 0.2692, 0.2137], ["O", 0.9248, 0.6706, 0.8203], ["O", 0.6724, 0.3472, 0.9947], ["Ge", 0.6362, 0.1979, 0.9396], ["Ge", 0.8457, 0.9051, 0.125], ["Sc", 0.3144, 0.5467, 0.7898], ["Ge", 0.3862, 0.5649, 0.4676], ["Ge", 0.6063, 0.7761, 0.7902], ["Ge", 0.556, 0.0436, 0.5261], ["O", 0.1556, 0.5889, 0.7422], ["O", 0.4355, 0.3244, 0.9953], ["O", 0.5122, 0.0727, 0.3808], ["O", 0.5602, 0.5317, 0.1015], ["Ge", 0.3656, 0.8208, 0.929], ["O", 0.3926, 0.3407, 0.5238], ["O", 0.6693, 0.6851, 0.8933], ["Sc", 0.9213, 0.6054, 0.2411], ["O", 0.1757, 0.7715, 0.5359], ["O", 0.8836, 0.0148, 0.755], ["O", 0.0728, 0.5673, 0.9895], ["O", 0.4807, 0.498, 0.376], ["Ge", 0.5735, 0.7548, 0.5183], ["O", 0.1868, 0.22, 0.5658], ["O", 0.2939, 0.9901, 0.6265], ["O", 0.7419, 0.8581, 0.225], ["O", 0.0313, 0.0542, 0.9592], ["Sc", 0.7467, 0.9972, 0.8638], ["O", 0.7951, 0.5579, 0.6746], ["O", 0.5667, 0.4888, 0.7326], ["Sc", 0.5484, 0.4327, 0.898], ["O", 0.2494, 0.5707, 0.4105], ["O", 0.793, 0.8752, 0.9864], ["O", 0.8618, 0.3069, 0.1559], ["O", 0.6452, 0.6111, 0.4868], ["O", 0.4348, 0.7656, 0.0555], ["O", 0.2751, 0.7173, 0.8739]]}, "run_times": ["r²SCAN and HSE06 on the channel's crystal in our DFT code (8 atoms): 8 s on 16 vCPUs (Intel Xeon).", "melt, quench and vibrations of the glass with PET-MAD, 6 runs (110 atoms): 2,510 to 2,590 s each on 4 vCPUs (AMD EPYC).", "r²SCAN relaxation of the glass in our DFT code, 6 runs (110 atoms): 174 to 908 s each on 16 vCPUs (AMD EPYC, Intel Xeon).", "levels of the glass in our DFT code, once with HSE06 and twice with dielectric-dependent PBE0, 6 runs (110 atoms): 329 to 1,428 s each on 16 vCPUs (AMD EPYC).", "melt and quench of the insulator on the channel with PET-MAD, 10 runs (279 atoms): 670 to 2,472 s each on 16 vCPUs (AMD EPYC, Intel Xeon).", "r²SCAN relaxation of the stack in our DFT code, 10 runs (375 atoms): 186 to 394 s each on 16 vCPUs (AMD EPYC, Intel Xeon)."]}